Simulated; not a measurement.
{"formula": "FrAm2F8", "space_group": "C2/m", "property": "plasma frequency and Fermi velocity", "method": {"name": "r²SCAN", "program": "The DFT code and BoltzTraP2 26.3.1", "known_error": "In our tests on 28 metals, its plasma frequencies missed the measured ones by 13% in the median and were mostly too high, most of all in the magnets Fe and FeSn, at 1.7 and 2.6 times the measured."}, "notes": ["BoltzTraP2 interpolated the bands from 886 irreducible k-points. The sums over the Fermi surface are at 300 K, without spin–orbit coupling. The plasma frequency is Drude's, unscreened. All electrons are taken to have one mean free path λ, which isn't calculated. Correlations that make electrons heavier are left out.", "In reality an actinide's 5f bands are much changed by spin–orbit coupling and by correlation, which are left out, so these figures are only a rough guide wherever those bands reach the Fermi level.", "These are the figures of the magnetic order that is given, and can change much with that order.", "The remaining notes are on the crystal's structure and ground state.", "Nearly all the compounds of Am and Fr from which the hull is built are copies of like elements' compounds, so a missing competing phase is likelier than usual.", "A partly filled 5f shell has several states in r²SCAN, and a calculation can end in one that is up to 0.1 eV per atom above the lowest, with another gap and another ranking of the magnetic orders. In our tests against measurement, r²SCAN bound trivalent americium too weakly, by about 0.8 eV for each Am atom, and tetravalent by 0.4. So it can make americium divalent where it really isn't.", "The ground state's moments on americium are the spins alone, without the orbital moments that spin–orbit coupling brings. In trivalent americium, the usual kind, the orbital moment cancels the spin, so americium may really have no moment.", "r²SCAN can give a metal moments that are too large, or that the real one lacks, and can choose the wrong order."], "caution": "The crystal's structure or ground state is in some doubt; see the notes after the results.", "values": {"plasma_frequency_eV": 0.29, "rms_fermi_velocity_1e5_m_per_s": 0.21, "resistivity_times_mean_free_path_1e-16_ohm_m2": 134, "lowest_plasma_frequency_eV": 0.25, "highest_plasma_frequency_eV": 0.34, "resistivity_times_mean_free_path_along_best_axis_1e-16_ohm_m2": 103, "resistivity_times_mean_free_path_along_worst_axis_1e-16_ohm_m2": 175, "spin_polarisation_of_current_percent": 100}, "structure": {"cell": {"a": 7.097, "b": 11.467, "c": 4.511, "beta": 95.03}, "sites": [["Fr", "2a", 0, 0, 0], ["Am", "4h", 0, 0.3294, 0.5], ["F", "4g", 0, 0.2853, 0], ["F", "4i", 0.4113, 0, 0.2542], ["F", "8j", 0.1899, 0.1528, 0.5547]], "relaxed_in": "r²SCAN", "starting_structure": "a guess, made by putting other elements into another crystal's structure, with its cell estimated from like compounds, by learned potentials and a fit to DFT's volumes"}, "ground_state": {"method": "r²SCAN", "program": "dft", "energy_above_hull_meV_per_atom": 0, "magnetic_order": "ferromagnetic", "kind_of_order_is_decided_in_this_method": false}, "notes_on_the_results": {"notes": ["The plasma frequency is 0.34 eV at 11° from [10−1], 0.27 at 20° from the normal to the ab plane and 0.25 along b, with a root mean square of 0.29.", "The resistivity times λ is 103 × 10⁻¹⁶ Ω m² at 6° from [10−1], 143 at 25° from the normal to the ab plane and 175 along b, with a harmonic mean of 134.", "The mean plasma frequency is 0.29 eV for the majority spin and 0.00 eV for the minority spin, which add in squares. In these sums the two spins have 1.21 and 0.00 states per eV and atom. With one relaxation time, the current's spin polarisation is 100%, in favour of the majority spin.", "The remaining notes are on the crystal's structure and ground state.", "The magnetic order is undecided, since the lowest states are too close to rank with confidence.", "The ground state's Fermi level lies less than 0.1 eV above a gap of about 0.4 eV, with 1 electron between them for every 11 atoms, and less than 0.1 eV below a gap of about 0.5 eV, with 1 hole between them for every 11 atoms. r²SCAN puts the filled 5f levels of americium too high and the empty ones too low, which can close a gap, and then makes its magnetic order unreliable. Such salts are usually insulators, so the real crystal may well have a gap."]}, "run_times": {"this_property": ["r²SCAN single point with band energies, 6 runs (11 atoms, 480 k-points, spin-polarised): from 57 s (bands at 125 k-points) to 2.5 min (bands at 340 k-points) on 16 vCPUs (Intel Xeon), summing to 11 min.", "BoltzTraP2, band interpolation and Boltzmann transport, 3 runs (11 atoms, 3 bands): from 2 s (125 irreducible k-points) to 4 s (886 irreducible k-points) on 4 vCPUs (AMD EPYC), summing to 9 s.", "Together these used 2.8 vCPU-hours."]}}